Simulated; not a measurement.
{"title": "Electromigration barriers: the Si adatom on TaSi2(11-20)", "crystal": {"formula": "TaSi2", "structure": "C40", "space group": "P6_222 (180)", "r²SCAN conventional cell's edges in Å, and its angles": [4.777, 4.777, 6.557, 90.0, 90.0, 120.0]}, "face": "An ideal cut, bare and relaxed, with no search for a reconstruction or segregation. It has Si and Ta outermost. Of this plane's 2 ideal cuts it's the lowest in r²SCAN, at the exact composition. Those cuts are all between whole layers. A face with only part of its top layer wasn't among them, and can be lower.", "method": "Plane-wave PAW DFT, in a periodic slab of 72 atoms, 8.4 Å thick, with its lowest layers held, about 15 Å of vacuum and a dipole correction, at the perfect crystal's lattice at 0 K, with no spin–orbit coupling or zero-point energy. The learned potential PET-MAD proposed the starting structures, and gives none of the values. Structures and vibrations are r²SCAN's, without spin, with 0.25 eV of Gaussian smearing and k-points about 0.24 Å⁻¹ apart. Energies are single points on an interpolated mesh that is twice as fine, extrapolated from 0.15 eV of smearing to none, each with a search for lower electronic and magnetic states at 0.30 Å⁻¹. PBEsol and RPBE take those structures, scaled to their own volumes of the crystal. The smooth cutoff's middle is 360 eV in r²SCAN and 360 eV in the others. The vibrations of the saddle of hop 5, the saddle of hop 7, the saddle of hop 8 and the saddle of hop 9 were run separately, in 19 minutes on an H100, and aren't among its listed runs.", "lab_check": "This method missed its lab check. The main method differed from 11 measured barriers of a metal's own adatom, on faces of Al, Cu, Ir, Rh and W, by 22% on average (9 too high), and gave no value for 1 more. Our limit for passing is 20%. Vacancies, formation energies and compounds' faces are unchecked.", "our_tests": "In r²SCAN, on pure metals, larger slabs moved 47 defects' easiest barriers on average by 5% of their mean size (0.29 eV at most, and 8 by over 10%), their formation energies by 10% (0.22 eV, and 22), and 39 activation energies by 4% (0.28 eV, and 7). Denser k-points moved barriers and activation energies by under 1% on average, and δD's prefactor by up to twofold. Compounds' faces weren't tested so. A search can miss a lower form or route. ", "about": "As this defect travels it carries 1 Si atom with it. A migration barrier is the highest saddle of the lowest route found on which the defect advances without end, over the lowest form that has the same atoms, which needn't lie on that route. How much it carries depends on its number too, so the activation energy adds its formation energy, with atoms taken from or given to the bulk. That is an effective energy at 300 °C, with the chemical potentials that the bulk's single defects set at the exact composition. δD is its number per area in equilibrium, with its vibrations' entropy, times its diffusion coefficient and an atom's volume, on a terrace with no steps or thermal expansion. Neither δD nor the activation energy is given where it forms for under 0.15 eV in this slab, since a face with so cheap a defect wouldn't stay as it was cut. Rates are from classical harmonic transition-state theory, with the forms in equilibrium with each other, and are poor for barriers under about 0.15 eV. All methods use r²SCAN's vibrations of all the free atoms, in which any mode under 0.8 THz counts as that, but for a saddle's unstable one. Diffusion is that of a walk on the listed hops. A hop with no prefactor of its own takes that of r²SCAN's limiting one, and a form with no vibrations of its own takes the entropy of r²SCAN's lowest. The walk's count of parallel paths can be threefold off. The temperatures stand for a working chip, an accelerated test and the hottest step in making its wiring, at zero pressure. The current's force isn't calculated here. Lengths are in Å, volumes in Å³, charges in e and moments in μB. Directions have three indices. Bader charges are rough, and are left out where the program found their basins unstable.", "search": {"about": "The potential tried the extra atom's hops, alone and in exchange with a neighbour. The defect could have at most two further misplaced atoms or empty sites, within about 5 Å, and no deeper than 1.6 Å. It sought no saddle over 7 eV. r²SCAN screened the likely hops by single points, and refined the lowest routes by climbing-image elastic bands.", "on the potential": {"forms": 11, "elastic bands": 184}, "in r²SCAN": {"single points": 25, "relaxations": 9, "elastic bands": 12}}, "supercell": [[6.5569, -8.2733, 0.0], [6.5569, 8.2733, 0.0], [0.0, 0.0, 23.0]], "top layers of the clean face, in r²SCAN": {"Si": {"mean Bader charge": -0.46}, "Ta": {"mean Bader charge": 0.91}}, "forms, with energies over each method's lowest": [{"form": 1, "energy, eV": {"r²SCAN": 0.0, "PBEsol": 0.0, "RPBE": 0.0}, "in r²SCAN": {"parts": [{"part": "Si adatom", "height over the top": 0.81, "straight beneath": "Ta, 4.4 down", "neighbours": {"Si": "2 at 2.46, 2 at 2.50"}, "Bader charge": -0.18}], "structure": {"elements, in order": "Si16Ta8Si33Ta16", "positions": [[5.4641, 5.4473, 6.5], [5.4641, 2.8261, 6.5], [3.2785, 3.4814, 7.635], [7.6497, -3.4814, 7.635], [3.2785, 0.6553, 7.7533], [7.6497, -0.6553, 7.7533], [5.4641, 1.3106, 8.8883], [12.0211, -1.3106, 8.8883], [5.4641, -2.8261, 6.5], [5.4641, -5.4473, 6.5], [9.8354, 3.4814, 7.635], [7.6497, 4.792, 7.635], [9.8354, 0.6553, 7.7533], [1.0928, -0.6553, 7.7533], [12.0211, 1.3106, 8.8883], [5.4641, -1.3106, 8.8883], [5.4641, 0.0, 6.5], [7.6497, -6.205, 7.6942], [9.8354, -2.0683, 7.6942], [5.4641, 4.1367, 8.8883], [12.0211, 0.0, 6.5], [7.6497, 2.0683, 7.6942], [3.2785, -2.0683, 7.6942], [5.4641, -4.1367, 8.8883], [9.8417, -0.6581, 9.9819], [1.0866, 0.6579, 9.9818], [9.8221, -3.4701, 10.0797], [7.6629, -4.8034, 10.0797], [5.4658, 5.4524, 11.3194], [5.4603, 2.8493, 11.2778], [3.272, 3.492, 12.3946], [7.6555, -3.4922, 12.3947], [3.3069, 0.6473, 12.5094], [7.621, -0.6475, 12.5099], [5.4999, 1.4042, 13.6544], [11.9629, -1.3685, 13.7989], [9.8258, -0.6135, 14.8391], [1.1017, 0.6133, 14.8394], [9.7849, -3.466, 14.8564], [7.6996, -4.8075, 14.8564], [3.2761, -0.6613, 9.9678], [7.652, 0.6611, 9.9678], [3.2605, -3.4754, 10.0734], [7.6677, 3.4752, 10.0734], [5.4676, -2.8493, 11.2779], [5.4621, -5.4523, 11.3196], [9.833, 3.4835, 12.3919], [7.6516, 4.7896, 12.392], [9.827, 0.6559, 12.5315], [1.1008, -0.6563, 12.5318], [5.5217, -6.9045, 13.7989], [5.4276, -1.4043, 13.655], [3.2275, -0.6456, 14.748], [7.6997, 0.6454, 14.7486], [3.2453, -3.4765, 14.8664], [7.6818, 3.4758, 14.8662], [-1.0935, 8.2737, 15.669], [7.6459, -2.0718, 10.0863], [3.2822, 2.0717, 10.0861], [5.4641, 0.0, 11.2539], [7.6837, -6.2167, 12.4736], [9.8011, -2.0569, 12.4735], [5.4599, 4.1281, 13.6593], [7.6597, -2.0776, 14.7045], [3.2679, 2.0774, 14.7042], [7.6386, 6.2039, 10.0833], [9.8465, 2.0694, 10.0832], [12.021, 0.0001, 11.3358], [7.6586, 2.0776, 12.4424], [3.2694, -2.0781, 12.4423], [5.4674, -4.1279, 13.6596], [7.7027, 6.1745, 14.6802], [9.7817, 2.0985, 14.68]]}}}, {"form": 2, "energy, eV": {"PBEsol": 0.55}, "in r²SCAN": {"parts": [{"part": "Si adatom", "height over the top": 1.6, "straight beneath": "no atom", "neighbours": {"Si": "2 at 2.32", "Ta": "2 at 2.81"}}]}}, {"form": 3, "energy, eV": {"r²SCAN": 0.52, "PBEsol": 0.39, "RPBE": 0.39}, "in r²SCAN": {"parts": [{"part": "Si adatom", "height over the top": 0.86, "straight beneath": "no atom", "neighbours": {"Si": "1 at 2.36, 1 at 2.55, 1 at 2.57", "Ta": "1 at 2.60, 1 at 2.90"}}]}}, {"form": 4, "energy, eV": {"r²SCAN": 0.85, "PBEsol": 0.85, "RPBE": 0.68}, "in r²SCAN": {"parts": [{"part": "Si adatom", "height over the top": 1.59, "straight beneath": "no atom", "neighbours": {"Si": "2 at 2.33", "Ta": "2 at 2.75"}}]}}, {"form": 5, "energy, eV": {"r²SCAN": 0.86, "PBEsol": 0.91, "RPBE": 0.67}, "in r²SCAN": {"parts": [{"part": "Si adatom", "height over the top": 1.83, "straight beneath": "no atom", "neighbours": {"Si": "1 at 2.37, 1 at 2.44", "Ta": "1 at 2.55"}}]}}, {"form": 6, "energy, eV": {"r²SCAN": 1.04, "PBEsol": 0.96, "RPBE": 0.86}, "in r²SCAN": {"parts": [{"part": "Si adatom", "height over the top": 1.27, "straight beneath": "no atom", "neighbours": {"Si": "1 at 2.43, 1 at 3.07", "Ta": "1 at 2.58, 1 at 2.66"}}]}}], "hops, with energies likewise": [{"hop": 1, "from form": 3, "to form": 1, "moves": ["Si goes 2.09 Å"], "saddle, eV": {"r²SCAN": 0.78, "PBEsol": 0.66, "RPBE": 0.64}}, {"hop": 2, "from form": 5, "to form": 2, "moves": ["Si goes 2.0 Å"], "saddle, eV": {"r²SCAN": 1.0, "PBEsol": 1.02, "RPBE": 0.79}}, {"hop": 3, "from form": 6, "to form": 3, "moves": ["Si goes 1.64 Å"], "saddle, eV": {"r²SCAN": 1.04, "PBEsol": 0.91, "RPBE": 0.86}}, {"hop": 4, "from form": 6, "to form": 6, "moves": ["Si goes 1.81 Å"], "saddle, eV": {"r²SCAN": 1.41, "PBEsol": 1.27, "RPBE": 1.21}, "r²SCAN Vineyard prefactor from form 1, THz": 140.0}, {"hop": 5, "from form": 5, "to form": 4, "moves": ["Si goes 2.32 Å"], "saddle, eV": {"r²SCAN": 1.43, "PBEsol": 1.42, "RPBE": 1.17}, "r²SCAN Vineyard prefactor from form 1, THz": 20.0}, {"hop": 6, "from form": 5, "to form": 3, "moves": ["Si goes 2.66 Å"], "saddle, eV": {"r²SCAN": 1.49, "PBEsol": 1.45, "RPBE": 1.23}, "r²SCAN Vineyard prefactor from form 1, THz": 25.0}, {"hop": 7, "from form": 3, "to form": 2, "moves": ["Si goes 2.55 Å, from off the sites to Si's site", "Si goes 2.08 Å, from Si's site to off the sites"], "saddle, eV": {"r²SCAN": 1.53, "PBEsol": 1.57, "RPBE": 1.39}, "r²SCAN Vineyard prefactor from form 1, THz": 42.0}, {"hop": 8, "from form": 1, "to form": 2, "moves": ["Si goes 3.37 Å"], "saddle, eV": {"r²SCAN": 1.55, "PBEsol": 1.56, "RPBE": 1.32}, "r²SCAN Vineyard prefactor from form 1, THz": 19.0}, {"hop": 9, "from form": 4, "to form": 3, "moves": ["Si goes 2.16 Å, from Si's site to off the sites", "Si goes 1.96 Å, from off the sites to Si's site"], "saddle, eV": {"r²SCAN": 1.59, "PBEsol": 1.57, "RPBE": 1.42}, "r²SCAN Vineyard prefactor from form 1, THz": 43.0}], "directions": {"along [001]": {"the hops in one period of r²SCAN's route, each in some orientation and sense": [6, 1, 1, 6, 2, 2], "limiting hop": {"r²SCAN": 6, "PBEsol": 6, "RPBE": 6}, "migration barrier, eV": {"r²SCAN": 1.49, "PBEsol": 1.45, "RPBE": 1.23, "spread": "0.26 eV, or 19% of their mean size"}, "rates": {"r²SCAN unstable mode, i THz": 3.3, "r²SCAN Vineyard prefactor from form 1, in the fixed cell, THz": 25.0, "log10 of the passages over one such saddle each way, per second, over the number of defects in the lowest form": {"100 °C": {"r²SCAN": -6.8, "PBEsol": -6.2, "RPBE": -3.3, "spread": 3.5}, "300 °C": {"r²SCAN": 0.3, "PBEsol": 0.6, "RPBE": 2.5, "spread": 2.2}, "400 °C": {"r²SCAN": 2.2, "PBEsol": 2.5, "RPBE": 4.2, "spread": 2.0}}}, "log10 of the defect's own diffusion coefficient at 300 °C, in cm²/s": {"r²SCAN": -14.1, "PBEsol": -13.9, "RPBE": -12.0}, "limiting saddle, in r²SCAN": {"moving atoms": [{"element": "Si", "off the straight line": 0.2, "neighbours": {"Si": "2 at 2.37, 1 at 3.13", "Ta": "1 at 3.26"}, "Bader charge": 0.08}], "structure": {"elements, in order": "Si16Ta8Si33Ta16", "positions": [[5.4641, 5.4473, 6.5], [5.4641, 2.8261, 6.5], [3.2785, 3.4814, 7.635], [7.6497, -3.4814, 7.635], [3.2785, 0.6553, 7.7533], [7.6497, -0.6553, 7.7533], [5.4641, 1.3106, 8.8883], [12.0211, -1.3106, 8.8883], [5.4641, -2.8261, 6.5], [5.4641, -5.4473, 6.5], [9.8354, 3.4814, 7.635], [7.6497, 4.792, 7.635], [9.8354, 0.6553, 7.7533], [1.0928, -0.6553, 7.7533], [12.0211, 1.3106, 8.8883], [5.4641, -1.3106, 8.8883], [5.4641, 0.0, 6.5], [7.6497, -6.205, 7.6942], [9.8354, -2.0683, 7.6942], [5.4641, 4.1367, 8.8883], [12.0211, 0.0, 6.5], [7.6497, 2.0683, 7.6942], [3.2785, -2.0683, 7.6942], [5.4641, -4.1367, 8.8883], [9.8398, -0.6583, 9.9666], [1.0922, 0.6606, 9.9713], [9.8172, -3.4724, 10.0698], [7.6598, -4.7965, 10.0838], [5.4546, 5.4526, 11.3043], [5.4546, 2.8166, 11.314], [3.279, 3.488, 12.3694], [7.6416, -3.4783, 12.4096], [3.265, 0.6296, 12.498], [7.6445, -0.6386, 12.5235], [5.4966, 1.3781, 13.7689], [11.9719, -1.3739, 13.7285], [9.8619, -0.4947, 14.7563], [1.0832, 0.5606, 14.779], [7.6181, -4.8323, 14.8889], [3.2821, -0.6589, 9.9739], [7.6437, 0.6586, 9.9765], [3.2638, -3.4716, 10.0701], [7.6624, 3.4759, 10.0785], [5.4735, -2.8279, 11.312], [5.4565, -5.4462, 11.3027], [9.8232, 3.505, 12.3646], [7.6439, 4.7922, 12.3968], [9.8361, 0.6748, 12.4495], [1.0877, -0.6589, 12.5001], [5.4852, -6.939, 13.7516], [5.4244, -1.4017, 13.7825], [3.2678, -0.6374, 14.7719], [7.642, 0.6119, 14.8108], [3.2368, -3.4425, 14.853], [7.6734, 3.4733, 14.8768], [9.7276, -3.6255, 14.8365], [10.5108, -2.0459, 16.418], [7.6461, -2.0656, 10.0937], [3.2814, 2.0759, 10.0769], [5.4617, -0.006, 11.314], [7.6678, -6.2018, 12.4716], [9.8074, -2.0644, 12.4766], [5.4594, 4.1569, 13.6888], [7.7395, -2.07, 14.6977], [3.1809, 2.0408, 14.6541], [7.6428, 6.1967, 10.0824], [9.8371, 2.0772, 10.0672], [12.0211, 0.0071, 11.2823], [7.6653, 2.0749, 12.4748], [3.2608, -2.0688, 12.438], [5.4447, -4.157, 13.6541], [7.678, 6.1845, 14.6881], [9.7773, 2.1242, 14.6317]]}}}, "across [001]": {"the hops in one period of r²SCAN's route, each in some orientation and sense": [4, 3, 1, 1, 3], "limiting hop": {"r²SCAN": 4, "PBEsol": 4, "RPBE": 5}, "migration barrier, eV": {"r²SCAN": 1.41, "PBEsol": 1.27, "RPBE": 1.17, "spread": "0.24 eV, or 19% of their mean size"}, "rates": {"r²SCAN unstable mode, i THz": 3.8, "r²SCAN Vineyard prefactor from form 1, in the fixed cell, THz": 140.0, "prefactor in a method with another limiting hop or lowest form, from r²SCAN's vibrations of those, as used, THz": {"RPBE": 20.0}, "log10 of the passages over one such saddle each way, per second, over the number of defects in the lowest form": {"100 °C": {"r²SCAN": -4.9, "PBEsol": -3.0, "RPBE": -2.5, "spread": 2.4}, "300 °C": {"r²SCAN": 1.7, "PBEsol": 3.0, "RPBE": 3.0, "spread": 1.3}, "400 °C": {"r²SCAN": 3.6, "PBEsol": 4.6, "RPBE": 4.5, "spread": 1.0}}}, "log10 of the defect's own diffusion coefficient at 300 °C, in cm²/s": {"r²SCAN": -12.4, "PBEsol": -11.2, "RPBE": -10.6}, "limiting saddle, in r²SCAN": {"moving atoms": [{"element": "Si", "off the straight line": 0.08, "neighbours": {"Ta": "1 at 2.62", "Si": "2 at 2.62"}, "Bader charge": -0.28}], "structure": {"elements, in order": "Si16Ta8Si33Ta16", "positions": [[5.4641, 5.4473, 6.5], [5.4641, 2.8261, 6.5], [3.2785, 3.4814, 7.635], [7.6497, -3.4814, 7.635], [3.2785, 0.6553, 7.7533], [7.6497, -0.6553, 7.7533], [5.4641, 1.3106, 8.8883], [12.0211, -1.3106, 8.8883], [5.4641, -2.8261, 6.5], [5.4641, -5.4473, 6.5], [9.8354, 3.4814, 7.635], [7.6497, 4.792, 7.635], [9.8354, 0.6553, 7.7533], [1.0928, -0.6553, 7.7533], [12.0211, 1.3106, 8.8883], [5.4641, -1.3106, 8.8883], [5.4641, 0.0, 6.5], [7.6497, -6.205, 7.6942], [9.8354, -2.0683, 7.6942], [5.4641, 4.1367, 8.8883], [12.0211, 0.0, 6.5], [7.6497, 2.0683, 7.6942], [3.2785, -2.0683, 7.6942], [5.4641, -4.1367, 8.8883], [9.8415, -0.66, 9.9766], [1.0888, 0.6563, 9.98], [9.815, -3.4761, 10.0696], [7.6571, -4.802, 10.0808], [5.4719, 5.4635, 11.26], [5.4563, 2.8098, 11.26], [3.2783, 3.4744, 12.3942], [7.6621, -3.4925, 12.4032], [3.2754, 0.6454, 12.5276], [7.6605, -0.6523, 12.5012], [5.4948, 1.3365, 13.6873], [11.9902, -1.3365, 13.6873], [9.847, -0.5829, 14.7546], [1.1133, 0.6248, 14.8041], [9.8497, -3.4698, 14.8888], [7.7263, -4.809, 14.8671], [3.2824, -0.6563, 9.98], [7.6436, 0.6599, 9.9766], [3.2711, -3.4713, 10.0808], [7.6701, 3.4761, 10.0696], [5.4706, -2.8284, 11.3196], [5.4576, -5.4449, 11.3196], [9.823, 3.4925, 12.4032], [7.6498, 4.7989, 12.3943], [9.8246, 0.6524, 12.5012], [1.0957, -0.6454, 12.5277], [5.5132, -6.8802, 13.7876], [5.4149, -1.3931, 13.7876], [3.258, -0.6248, 14.804], [7.638, 0.583, 14.7547], [3.2017, -3.4642, 14.8672], [7.6353, 3.47, 14.8887], [5.4641, 4.1367, 16.2044], [7.6425, -2.0749, 10.0818], [3.2736, 2.0705, 10.0717], [5.4581, -0.016, 11.3072], [7.6721, -6.2049, 12.4571], [9.8321, -2.0741, 12.4507], [7.7362, -2.0846, 14.6769], [3.2907, 2.0859, 14.7311], [7.6545, 6.2029, 10.0718], [9.8426, 2.0748, 10.0817], [12.027, 0.0161, 11.3072], [7.653, 2.0741, 12.4507], [3.256, -2.0684, 12.457], [5.4641, -4.1367, 13.6829], [7.6374, 6.1874, 14.7311], [9.7488, 2.0846, 14.6769], [5.464, 4.1367, 13.5806]]}}}}, "for reference, copper's adatom on (111), calculated alike": {"migration barrier, eV": {"r²SCAN": 0.05, "PBEsol": 0.05, "RPBE": 0.05}, "activation energy, with its formation, eV": {"r²SCAN": 0.94, "PBEsol": 0.99, "RPBE": 0.75}}, "doubts": ["Some of these results are doubtful; see the notes after them."], "notes_on_the_results": {"doubts": ["In r²SCAN the Si adatom on (11-20) forms for under 0.15 eV, so in equilibrium this face wouldn't stay as it was cut.", "In r²SCAN the Ta vacancy on (11-20) forms for under 0.15 eV, so in equilibrium this face wouldn't stay as it was cut."]}, "run_times": ["r²SCAN relaxation of the crystal, and its stresses in each functional, in the DFT code (9 atoms): 90 s on 16 vCPUs (AMD EPYC).", "r²SCAN relaxation of the clean face in the DFT code (36 atoms): 85 s on 16 vCPUs (Intel Xeon).", "r²SCAN relaxation, 10 runs (72 to 73 atoms): 9 to 25 s each on one H100.", "r²SCAN single point, with a search for lower electronic states, in the DFT code, 16 runs (72 to 73 atoms): 18 to 41 s each on one H100.", "PBEsol single point, with a search for lower electronic states, in the DFT code, 16 runs (72 to 73 atoms): 14 to 23 s each on one H100.", "RPBE single point, with a search for lower electronic states, in the DFT code, 16 runs (72 to 73 atoms): 13 to 39 s each on one H100.", "r²SCAN vibrations in the DFT code (72 atoms): 72 s on one H100.", "search for forms and paths on a learned potential (73 atoms): 1,122 s on 16 vCPUs (AMD EPYC).", "r²SCAN single points on proposed structures in the DFT code, 5 runs (73 atoms): 46 to 242 s each on 16 vCPUs (AMD EPYC, AMD EPYC 9755, Intel Xeon).", "r²SCAN climbing-image elastic band in the DFT code, 12 runs (73 atoms): 22 to 39 s each on one H100.", "r²SCAN vibrations, for some of the atoms, in the DFT code, 8 runs (73 atoms): 71 to 101 s each on one H100.", "search for forms and paths on a learned potential (73 atoms): 708 s on 32 vCPUs (AMD EPYC).", "r²SCAN single points on proposed structures in the DFT code (73 atoms): 8 s on one H100."]}